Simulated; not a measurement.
{"series": "Knocking atoms off amorphous HfO₂ with 6.7 OH per nm², then modified (OH replaced by F: 4 in the cell, or 3.3 per nm²), along the normal", "what_changes": "the kicked atoms", "about": "These values are gathered from the members' own records, and the series may have further members that aren't given here. A pair of members is compared in the methods that have both. The methods disagree on it if two put it in opposite orders, each by more than any stated margin, and it's otherwise too close to tell if one is within that margin. Signs are counted likewise. A percentage is null where the mean size is within the margin. Agreement between methods doesn't show that they're right.", "quantities": [{"quantity": "the least kick that takes it off, in eV", "methods_and_checks": ["Molecular dynamics in r²SCAN in VASP, on few k-points, with each threshold found to within 3%. Where surfaces are compared, each has one site, chosen for its few bonds to the host, and beside a foreign atom if any is. It needn't be the easiest site. A group's atoms all get the same velocity, and the threshold for a recoil of just one of them could be quite different. A sample was searched again in other functionals. Three thresholds in r²SCAN were checked against electron-beam damage. A threshold's largest part is the energy to free an atom, which was checked by 24 elements' cohesive energies, without zero-point or spin–orbit terms. In r²SCAN those are a mean of 0.36 eV (6%) off, and the differences between elements 0.51 eV (25%), of which 94% have the right sign. The three thresholds meet the marks that were set beforehand, and those differences miss theirs, of 20%. Neither check has a surface of this sort, so it's unchecked."], "members": [{"member": "F from atom 95, with 2 bonds to Hf", "note": "Its own record lists doubts.", "r²SCAN": 9.63}, {"member": "HfF from atom 83, with 5 bonds to F and O", "note": "HfF(OH)₂ leaves. After a weaker kick it comes back while moving fast sideways, and might then bounce off.", "r²SCAN": 19.8}, {"member": "HfF₂ from atom 83, with 5 bonds to Hf and O", "note": "HfF₂(OH)₂ leaves. Its own record lists doubts.", "r²SCAN": 13.5}]}, {"quantity": "the frozen removal energy, in eV", "methods_and_checks": ["In VASP, on few k-points. The energy to take the kicked atoms far away with every atom frozen, theirs and the slab's, as single points on the r²SCAN structure. The slab and the free atoms are each neutral, and each the lowest that a few starting spins led to. The other methods start from r²SCAN's electronic states, and only rVV10 has long-range dispersion. Nothing relaxes, so it's more than a desorption energy. It can't be measured."], "members": [{"member": "F from atom 95, with 2 bonds to Hf", "note": "Its own record lists doubts.", "r²SCAN": 7.63, "r²SCAN+rVV10": 7.7, "PBEsol": 7.83, "RPBE": 7.05, "HSE06": 7.39}, {"member": "HfF from atom 83, with 5 bonds to F and O", "r²SCAN": 20.23, "r²SCAN+rVV10": 20.5, "PBEsol": 20.11, "RPBE": 18.07, "HSE06": 20.17}, {"member": "HfF₂ from atom 83, with 5 bonds to Hf and O", "note": "Its own record lists doubts.", "r²SCAN": 16.77, "r²SCAN+rVV10": 17.11, "PBEsol": 16.49, "RPBE": 14.44, "HSE06": 16.56}], "agreement": {"margin": 0.1, "all methods": {"on_each_member's_sign": {"agree": 3, "disagree": 0}, "on_each_pair's_order": {"agree": 3, "disagree": 0}}, "r²SCAN+rVV10 against r²SCAN": {"on_each_member's_sign": {"agree": 3, "disagree": 0}, "on_each_pair's_order": {"agree": 3, "disagree": 0}, "mean_difference": 0.227, "mean_absolute_difference_as_percent_of_the_mean_size": 1.5, "mean_absolute_difference_in_changes_between_members_as_percent_of_their_mean_size": 2.1}, "PBEsol against r²SCAN": {"on_each_member's_sign": {"agree": 3, "disagree": 0}, "on_each_pair's_order": {"agree": 3, "disagree": 0}, "mean_difference": -0.0667, "mean_absolute_difference_as_percent_of_the_mean_size": 1.3, "mean_absolute_difference_in_changes_between_members_as_percent_of_their_mean_size": 3.8}, "RPBE against r²SCAN": {"on_each_member's_sign": {"agree": 3, "disagree": 0}, "on_each_pair's_order": {"agree": 3, "disagree": 0}, "mean_difference": -1.69, "mean_absolute_difference_as_percent_of_the_mean_size": 11.4, "mean_absolute_difference_in_changes_between_members_as_percent_of_their_mean_size": 13.9}, "HSE06 against r²SCAN": {"on_each_member's_sign": {"agree": 3, "disagree": 0}, "on_each_pair's_order": {"agree": 3, "disagree": 0}, "mean_difference": -0.17, "mean_absolute_difference_as_percent_of_the_mean_size": 1.1, "mean_absolute_difference_in_changes_between_members_as_percent_of_their_mean_size": 1.4}}}]}